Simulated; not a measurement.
{"formula": "ScMnPd6", "space_group": "P4/mmm", "property": "magnetic ground state among collinear orders", "method": {"name": "r²SCAN", "program": "dft", "known_error": "On metals of V to Ni other than oxides and halides in our tests, it told rightly whether a magnet has a net moment or is an antiferromagnet in 82 of 96, made strong magnets' net moments 14% too large on average, and gave moments to 13 of 22 that have no magnetic order. Its competing phases and elements may have used any of our builds. Put on one zero, their energies agreed within 0.13 meV per atom in nine of ten, but about one magnetic run in fifty ended in another state."}, "notes": ["The moments are spins alone, and a site's is that within a sphere whose radius is about 0.4 of its atom's shortest bond.", "A label such as Pd2 counts that element's sites, in the structure's order.", "Plain r²SCAN's moments in the antiferromagnetic metals that we tested were about right where the measured ones are large, but 1 to 2 μB too high where those are about 2 μB or less. Plain r²SCAN also gives moments, small or large, to many metals that have no magnetic order."], "caution": "Some of these results are doubtful; see the notes after them.", "values": {"magnetic_order": "antiferromagnetic", "kind_of_order_is_decided_in_this_method": false, "net_moment_μB_per_formula_unit": 0.0, "site_moments_μB": {"Mn": [4.2, -4.2], "Pd2": [0.1, -0.1], "Pd3": [0.07, -0.07]}, "list_of_orders": [{"order": "parallel spins", "energy_meV_per_magnetic_atom": 0}, {"order": "the ground state's order (spins opposed in none of the Mn–Mn pairs at 3.93 Å and all at 7.91 Å)", "energy_meV_per_magnetic_atom": 0.9}, {"order": "spins opposed in 1/4 of the Mn–Mn pairs at 3.93 Å and none at 7.91 Å", "energy_meV_per_magnetic_atom": 6.7}, {"order": "spins opposed in half of the Mn–Mn pairs at 3.93 Å and none at 7.91 Å", "energy_meV_per_magnetic_atom": 22}, {"order": "spins opposed in all of the Mn–Mn pairs at 3.93 Å and none at 7.91 Å", "energy_meV_per_magnetic_atom": 59}]}, "structure": {"cell": {"a": 3.939, "c": 7.883}, "sites": [["Sc", "1a", 0, 0, 0], ["Mn", "1b", 0, 0, 0.5], ["Pd", "1c", 0.5, 0.5, 0], ["Pd", "1d", 0.5, 0.5, 0.5], ["Pd", "4i", 0, 0.5, 0.2539]], "relaxed_in": "r²SCAN", "starting_structure": "a calculated one from the Alexandria database"}, "ground_state": {"method": "r²SCAN", "program": "dft", "energy_above_hull_meV_per_atom": 10}, "notes_on_the_results": {"notes": ["By their coarse meshes of k-points, the list's energies can be several meV off.", "The magnetic order is undecided, since the lowest states are too close to rank with confidence. One of them has a net moment of 4.6 μB per formula unit, and the values are for another. Spins are parallel out to 5.57 Å, and opposed in 1/3 of the Mn–Mn pairs at 7.88 Å and in half at 8.81 Å. The spins form alternating (001) layers, 7.9 Å apart.", "This is the lowest state found from seven collinear starts. The list's distances and energies, per Mn, are from rougher runs with fewer k-points, on the structure relaxed from parallel spins. With the two compared states relaxed and with the full k-points, this state lies 0.7 meV per Mn below parallel spins. The list leaves out further states, from +24 up."]}}